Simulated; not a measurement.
{"formula": "Tb(SO4)F·H2O", "space_group": "P2_1/c", "property": "electric field gradients and quadrupole couplings", "method": {"name": "r²SCAN", "program": "our DFT code", "known_error": "In our tests on 74 crystals, 83 quadrupole couplings of various elements lay typically 10% from the measured ones, and within 25% four times in five, though small ones can be far off."}, "notes": ["The gradients are for atoms at rest. Vzz is the tensor's principal value of largest size. A coupling is the size of eQVzz/h, for the isotope's tabulated quadrupole moment Q (Stone, IAEA, INDC(NDS)-0833, 2021). A site's number counts its element's sites in the structure's order.", "Our tests had no ²H. Where water or a CH₃, NH₃ or NH₄ group turns, a measured coupling is an average, and can be far smaller.", "Any hyperfine field from the 4f moments of Tb is left out.", "The remaining notes are on the crystal's structure and ground state.", "Tb is calculated as trivalent, with its 4f electrons held in the core, so their moment and levels are left out. Its PAW file is pslibrary's, regenerated with an added f projector that was set by agreement with VASP.", "Tb's filled 4f level can really lie above the anions' bands, and narrow the gap greatly.", "The gap in r²SCAN is usually too narrow, unless a real 4f level lies inside it."], "caution": "Some of these results are doubtful; see the notes after them.", "values": {"sites": {"Tb": {"Vzz_1e21_V_per_m2": null}, "H1": {"Vzz_1e21_V_per_m2": 3.91, "asymmetry": 0.13, "isotope": "2H", "quadrupole_coupling_size_MHz": 0.27, "highest_NQR_line_MHz": 0.212}, "H2": {"Vzz_1e21_V_per_m2": 3.81, "asymmetry": 0.11, "isotope": "2H", "quadrupole_coupling_size_MHz": 0.263, "highest_NQR_line_MHz": 0.205}, "S": {"Vzz_1e21_V_per_m2": -0.6, "asymmetry": 0.99, "isotope": "33S", "quadrupole_coupling_size_MHz": 1.01, "highest_NQR_line_MHz": 0.584}, "O1": {"Vzz_1e21_V_per_m2": -14.7, "asymmetry": 0.7, "Vzz_axis": "at 87° to the line to its nearest atom, an H", "isotope": "17O", "quadrupole_coupling_size_MHz": 9.08, "highest_NQR_line_MHz": 2.52}, "O2": {"Vzz_1e21_V_per_m2": 13.7, "asymmetry": 0.02, "Vzz_axis": "towards a neighbouring S", "isotope": "17O", "quadrupole_coupling_size_MHz": 8.47, "highest_NQR_line_MHz": 2.54}, "O3": {"Vzz_1e21_V_per_m2": 14.0, "asymmetry": 0.24, "Vzz_axis": "towards a neighbouring S", "isotope": "17O", "quadrupole_coupling_size_MHz": 8.65, "highest_NQR_line_MHz": 2.57}, "O4": {"Vzz_1e21_V_per_m2": 13.7, "asymmetry": 0.03, "Vzz_axis": "towards a neighbouring S", "isotope": "17O", "quadrupole_coupling_size_MHz": 8.46, "highest_NQR_line_MHz": 2.54}, "O5": {"Vzz_1e21_V_per_m2": 13.9, "asymmetry": 0.15, "Vzz_axis": "towards a neighbouring S", "isotope": "17O", "quadrupole_coupling_size_MHz": 8.63, "highest_NQR_line_MHz": 2.58}, "F": {"Vzz_1e21_V_per_m2": 4.26, "asymmetry": 0.69}}}, "structure": {"cell": {"a": 4.979, "b": 7.321, "c": 12.084, "beta": 107.31}, "sites": [["Tb", "4e", 0.0277, 0.2091, 0.3117], ["H", "4e", 0.2447, 0.4953, 0.5965], ["H", "4e", 0.3412, 0.6703, 0.5425], ["S", "4e", 0.4024, 0.1412, 0.6131], ["O", "4e", 0.211, 0.6247, 0.5819], ["O", "4e", 0.2364, 0.5254, 0.103], ["O", "4e", 0.2926, 0.5989, 0.834], ["O", "4e", 0.3182, 0.2215, 0.1864], ["O", "4e", 0.3639, 0.2201, 0.4966], ["F", "4e", 0.1711, 0.5007, 0.3205]], "relaxed_in": "r²SCAN", "starting_structure": "a measured one from the Crystallography Open Database"}, "ground_state": {"method": "r²SCAN", "program": "our DFT code", "energy_above_hull_meV_per_atom": 0, "magnetic_order_without_4f_moments": "none"}, "notes_on_the_results": {"notes": ["In 10²¹ V/m², Vzz comes out as +18.4 (asymmetry 0.84) at Tb. That isn't given as a value, since the 4f electrons are frozen as a round shell, which leaves out their own gradient.", "By Löwdin's projections, O1's p orbital along the axis of Vzz holds 1.93 electrons, and the two across it 1.56 each on average; O3's p orbital along the axis of Vzz holds 1.44 electrons, and the two across it 1.78 each on average; O5's p orbital along the axis of Vzz holds 1.44 electrons, and the two across it 1.79 each on average. These counts move charge from anions to cations, so they compare only between sites with like neighbours, and to about 0.03 electron. In our tests such counts followed large changes of a gradient, but not always those of about 10%.", "Where the asymmetry is near 1, Vzz's sign and axis say little."]}, "run_times": {"this_property": ["Our DFT code, r²SCAN single point with electric field gradients (40 atoms, 105 k-points): 16 s on 16 vCPUs (AMD EPYC).", "Our DFT code, r²SCAN single point (40 atoms, 105 k-points): 25 s on 16 vCPUs (AMD EPYC).", "Together these used 11 vCPU-minutes."]}}